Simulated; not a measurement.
{"formula": "C11H16O3", "space_group": "C222_1", "property": "spin–orbit splittings at the band edges", "method": {"name": "r²SCAN with spin–orbit coupling", "program": "dft", "known_error": "In our tests on 11 semiconductors with no atom heavier than tellurium, r²SCAN's split-off energies were typically 5% under the measured ones (in Carrier and Wei, arXiv:cond-mat/0403409), while its gaps are usually too narrow, and its spin splittings have had only one test against measurement (Sakano et al., arXiv:1205.3005)."}, "notes": ["The bands, and so the gap, were made self-consistent with spin–orbit coupling, with no atom moved.", "Coordinates of k are in the reciprocal axes of the conventional cell.", "The remaining notes are on the crystal's structure and ground state.", "In a crystal of molecules, the gap in r²SCAN+rVV10 was typically 35 to 45% narrower than by G₀W₀ in our tests."], "structure": {"cell": {"a": 7.553, "b": 9.828, "c": 12.216}, "sites": [["C", "4a", 0.1599, 0, 0], ["C", "8c", 0.1235, 0.0779, 0.5034], ["C", "8c", 0.1397, 0.1467, 0.3915], ["C", "8c", 0.2097, 0.4125, 0.8233], ["C", "8c", 0.2412, 0.436, 0.1947], ["C", "8c", 0.248, 0.3621, 0.0852], ["H", "8c", 0.0152, 0.1323, 0.3467], ["H", "8c", 0.0825, 0.397, 0.8646], ["H", "8c", 0.1169, 0.3657, 0.0472], ["H", "8c", 0.1369, 0.392, 0.2455], ["H", "8c", 0.135, 0.0792, 0.7397], ["H", "8c", 0.1563, 0.2559, 0.4046], ["H", "8c", 0.2017, 0.3587, 0.7452], ["H", "8c", 0.2185, 0.2455, 0.5944], ["O", "4a", 0.3196, 0, 0], ["O", "8c", 0.0599, 0.1004, 0.9584]], "relaxed_in": "r²SCAN+rVV10", "starting_structure": "a measured one from the Crystallography Open Database"}, "values": {"r²SCAN_gap_without_the_coupling_eV": 6.5, "r²SCAN_gap_with_the_coupling_eV": 6.5, "valence_top_at": "near k = (0, 0.83, 0)", "conduction_bottom_at": "near k = (0.17, 1, 0)", "valence_spin_splitting_meV": 1, "conduction_spin_splitting_meV": 1}, "ground_state": {"method": "r²SCAN+rVV10", "program": "dft", "energy_above_hull_meV_per_atom": 104, "magnetic_order": "none"}, "notes_on_the_results": {"notes": ["Without the coupling, neither edge is a threefold level that lies clear of the other bands, so no split-off energy is given.", "Spins at the valence edge: the band's two branches lie within 1 meV of each other. The edge lies 0.107 Å⁻¹ from the zone-boundary point k = (0, 1, 0), where time reversal makes them meet, and 1.5 meV higher than the band there. That is more than the splitting, so the edge has been moved by something else, and no linear coefficient describes it.", "Spins at the conduction edge: the band's two branches lie within 1 meV of each other. The edge lies 0.139 Å⁻¹ from the zone-boundary point k = (0, 1, 0), where time reversal makes them meet, and 15 meV lower than the band there. That is more than the splitting, so the edge has been moved by something else, and no linear coefficient describes it.", "The remaining notes are on the crystal's structure and ground state.", "Its volume ends 8% smaller than in the measured structure from which it began. The calculation leaves out thermal and zero-point expansion."]}, "run_times": {"this_property": ["r²SCAN single point (60 atoms, 18 k-points): 21 s on 4 vCPUs (AMD EPYC).", "r²SCAN single point (60 atoms, 96 k-points): 15 s on 16 vCPUs (AMD EPYC).", "r²SCAN single point with band energies, 3 runs (60 atoms, 18 k-points): from 10 s (bands at 7 k-points) to 20 s (bands at 54 k-points) on 16 vCPUs (AMD EPYC), summing to 42 s.", "r²SCAN+SOC single point with band energies (60 atoms, 18 k-points, with a search for the band edges over many further k-points): 78 s on 16 vCPUs (AMD EPYC).", "Together these used 37 vCPU-minutes."]}}